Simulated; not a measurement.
{"material": "V(110) on TaSi₂(11−21) (C40 structure)", "family": "metal films on ceramics with which they would react", "design": {"metal": "V(110)", "substrate": "TaSi2(11-21)"}, "interface": "V(110) on TaSi₂(11−21) (C40 structure)", "metal_structure": "bcc", "model": "A clean film on a clean face, at 0 K. It is strained to a common cell with at least six of its atoms to a layer, and never to a smaller one or a multiple of that, even where the two lattices match, so it usually meets the face at many different sites. The work of adhesion is the work to part them, or twice the metal's surface energy if that is less. The contact angle follows from it by the Young–Dupré equation.", "method": "r²SCAN+rVV10 with PAW at 450 eV, in the DFT code. The learned potential PET-MAD searched for the face's reconstruction and the film's placing, and DFT relaxed the lowest that it found, with the ceramic's lower half held and the film's outer layers rigid. There is no dipole correction. Each material's crystal and surface energy, and an insulator's band edges, were calculated once beforehand, and aren't among this design's timed runs.", "check_against_measurements": {"summary": "This method failed its check. On 45 pairs that would react, changes in the work of adhesion were 1.3 J/m² from those of liquid drops, mostly read at second hand, where 0.45 was allowed and predicting none gives 0.94. Under half of the large changes had the right sign. The drops' works were divided by 0.78, for temperature. A real drop lies on the products of its reaction, while this film lies on the unreacted crystal. The angle was not scored, and the height and any barrier are unchecked.", "properties": {}}, "work_of_adhesion_J_per_m2": 4.88, "work_to_part_J_per_m2": 4.88, "work_to_part_before_sides_relax_J_per_m2": 5.22, "work_to_part_by_PET_MAD_J_per_m2": 4.43, "given_back_as_sides_relax_J_per_m2": {"film": 0.22, "ceramic": 0.11}, "contact_angle_degrees": 48, "metal_surface_energy_J_per_m2": 2.92, "ceramic_surface_energy_mean_of_both_faces_J_per_m2": 2.35, "first_layer_above_highest_ceramic_atom_angstrom": 1.86, "first_layer_to_nearest_ceramic_atom": {"V–Si": {"least_angstrom": 2.41, "mean_angstrom": 2.55, "film_atoms": 18, "film_atoms_near_the_least": 17, "near_means_within_angstrom": 0.35}, "V–Ta": {"least_angstrom": 2.53, "mean_angstrom": 2.95, "film_atoms": 18, "film_atoms_near_the_least": 10, "near_means_within_angstrom": 0.35}}, "in_the_top_angstrom_of_a_cell_of_the_bare_face": "6 Si and 3 Ta", "area_angstrom2": 115.2, "film_principal_strains": [0.0499, -0.0267], "angle_as_laid_between_film_shortest_in_plane_bond_and_face_shortest_repeat_degrees": 0.0, "k_mesh": [3, 2, 1], "crystals": ["TaSi₂ is indexed in P6422, with a = 4.767 Å, c = 6.556 Å, as DFT relaxed it. It started from the Crystallography Open Database's entry 1532207, which PET-MAD relaxed first."], "structure_relaxed_by_PET_MAD": {"cell_angstrom": [[8.105, 0.0, 0.0], [-0.304, 14.21, 0.0], [0.0, 0.0, 26.681]], "elements": ["Si", "Si", "Ta", "Ta", "Si", "Si", "Ta", "Ta", "Si", "Si", "Si", "Si", "Si", "Si", "Ta", "Ta", "Si", "Si", "Si", "Si", "Ta", "Ta", "Si", "Si", "Ta", "Ta", "Si", "Si", "Si", "Si", "Si", "Si", "Ta", "Ta", "Si", "Si", "Si", "Si", "Ta", "Ta", "Si", "Si", "Ta", "Ta", "Si", "Si", "Si", "Si", "Si", "Si", "Ta", "Ta", "Si", "Si", "Si", "Si", "Ta", "Ta", "Si", "Si", "Ta", "Ta", "Si", "Si", "Si", "Si", "Si", "Si", "Ta", "Ta", "Si", "Si", "V", "V", "V", "V", "V", "V", "V", "V", "V", "V", "V", "V", "V", "V", "V", "V", "V", "V", "V", "V", "V", "V", "V", "V", "V", "V", "V", "V", "V", "V", "V", "V", "V", "V", "V", "V", "V", "V", "V", "V", "V", "V", "V", "V", "V", "V", "V", "V", "V", "V", "V", "V", "V", "V", "V", "V", "V", "V", "V", "V", "V", "V", "V", "V", "V", "V", "V", "V", "V", "V", "V", "V"], "positions_angstrom": [[6.675, 4.74, 5.5], [2.47, 11.846, 5.5], [0.03, 2.428, 5.718], [3.931, 9.533, 5.718], [1.453, 0.162, 5.658], [5.353, 7.267, 5.658], [1.06, 5.326, 5.982], [4.961, 12.43, 5.982], [3.996, 0.518, 5.812], [7.897, 7.623, 5.812], [2.499, 3.129, 5.872], [6.399, 10.234, 5.872], [5.675, 2.537, 6.167], [1.47, 9.642, 6.167], [4.274, 4.926, 6.389], [0.069, 12.031, 6.389], [7.098, 0.098, 6.205], [2.894, 7.203, 6.205], [1.434, 1.582, 7.733], [5.334, 8.687, 7.733], [6.715, 6.362, 7.795], [2.51, 13.466, 7.795], [-0.016, 4.035, 7.862], [3.884, 11.14, 7.862], [3.928, 2.273, 8.046], [7.829, 9.378, 8.046], [1.133, 6.946, 8.087], [5.033, 14.051, 8.087], [2.431, 4.708, 8.165], [6.332, 11.813, 8.165], [4.202, 6.522, 8.469], [-0.003, 13.627, 8.469], [7.039, 1.767, 8.523], [2.834, 8.872, 8.523], [5.671, 4.117, 8.577], [1.466, 11.222, 8.577], [0.031, 5.581, 9.986], [3.918, 12.696, 9.97], [1.43, 3.249, 10.106], [5.307, 10.32, 10.033], [2.809, 0.933, 10.056], [6.746, 8.02, 10.037], [2.479, 6.21, 10.488], [6.377, 13.349, 10.416], [3.925, 3.822, 10.411], [7.795, 10.949, 10.366], [5.25, 1.542, 10.382], [1.069, 8.672, 10.333], [7.022, 3.41, 10.66], [2.806, 10.52, 10.635], [5.665, 5.741, 10.779], [1.425, 12.835, 10.725], [0.372, 0.946, 10.789], [4.3, 8.037, 10.781], [2.848, 2.379, 12.536], [6.769, 9.569, 12.168], [4.13, 0.09, 12.218], [0.106, 7.273, 12.226], [1.432, 4.939, 12.648], [5.27, 12.106, 12.399], [5.342, 3.093, 12.576], [1.104, 10.165, 12.535], [3.932, 5.381, 12.723], [-0.403, 12.439, 12.72], [6.566, 0.594, 12.829], [2.627, 7.837, 12.675], [1.535, 0.146, 12.911], [5.646, 7.401, 12.926], [0.24, 2.574, 12.83], [4.284, 9.774, 12.771], [7.052, 5.012, 13.001], [2.818, 12.067, 12.961], [0.744, 4.02, 14.975], [3.381, 3.885, 14.677], [2.404, 6.277, 14.716], [1.506, 8.671, 14.777], [0.663, 11.262, 14.885], [6.233, 3.904, 15.012], [5.131, 6.102, 14.93], [4.205, 8.444, 14.921], [3.238, 10.915, 15.052], [2.511, 13.477, 14.973], [1.542, 15.844, 14.914], [-0.267, 6.395, 14.846], [6.933, 8.738, 14.663], [6.134, 11.076, 14.59], [5.111, 13.403, 14.75], [4.173, 15.783, 14.725], [-0.279, 13.683, 14.831], [6.772, 15.882, 15.02], [-0.082, 2.794, 17.036], [2.6, 2.812, 16.958], [1.626, 5.18, 16.921], [0.655, 7.543, 16.907], [-0.282, 9.885, 16.872], [5.254, 2.759, 16.976], [4.3, 5.127, 16.943], [3.368, 7.478, 16.929], [2.416, 9.853, 17.002], [1.503, 12.264, 16.983], [0.56, 14.637, 16.992], [7.027, 5.171, 16.995], [6.074, 7.525, 16.931], [5.177, 9.884, 16.894], [4.24, 12.251, 16.943], [3.28, 14.642, 16.935], [6.9, 12.257, 16.881], [5.94, 14.613, 16.952], [0.763, 3.974, 19.077], [3.465, 3.974, 19.077], [2.514, 6.342, 19.077], [1.563, 8.71, 19.077], [0.611, 11.079, 19.077], [6.167, 3.974, 19.077], [5.216, 6.342, 19.077], [4.264, 8.71, 19.077], [3.313, 11.079, 19.077], [2.362, 13.447, 19.077], [1.41, 15.816, 19.077], [-0.188, 6.342, 19.077], [6.966, 8.71, 19.077], [6.015, 11.079, 19.077], [5.064, 13.447, 19.077], [4.112, 15.816, 19.077], [-0.34, 13.447, 19.077], [6.814, 15.816, 19.077], [-0.112, 2.79, 21.181], [2.59, 2.79, 21.181], [1.639, 5.158, 21.181], [0.687, 7.526, 21.181], [-0.264, 9.895, 21.181], [5.292, 2.79, 21.181], [4.34, 5.158, 21.181], [3.389, 7.526, 21.181], [2.438, 9.895, 21.181], [1.487, 12.263, 21.181], [0.535, 14.631, 21.181], [7.042, 5.158, 21.181], [6.091, 7.526, 21.181], [5.14, 9.895, 21.181], [4.188, 12.263, 21.181], [3.237, 14.631, 21.181], [6.89, 12.263, 21.181], [5.939, 14.631, 21.181]]}, "structure_relaxed_by_DFT": {"cell_angstrom": [[8.105, 0.0, 0.0], [-0.304, 14.21, 0.0], [0.0, 0.0, 26.681]], "elements": ["Si", "Si", "Ta", "Ta", "Si", "Si", "Ta", "Ta", "Si", "Si", "Si", "Si", "Si", "Si", "Ta", "Ta", "Si", "Si", "Si", "Si", "Ta", "Ta", "Si", "Si", "Ta", "Ta", "Si", "Si", "Si", "Si", "Si", "Si", "Ta", "Ta", "Si", "Si", "Si", "Si", "Ta", "Ta", "Si", "Si", "Ta", "Ta", "Si", "Si", "Si", "Si", "Si", "Si", "Ta", "Ta", "Si", "Si", "Si", "Si", "Ta", "Ta", "Si", "Si", "Ta", "Ta", "Si", "Si", "Si", "Si", "Si", "Si", "Ta", "Ta", "Si", "Si", "V", "V", "V", "V", "V", "V", "V", "V", "V", "V", "V", "V", "V", "V", "V", "V", "V", "V", "V", "V", "V", "V", "V", "V", "V", "V", "V", "V", "V", "V", "V", "V", "V", "V", "V", "V", "V", "V", "V", "V", "V", "V", "V", "V", "V", "V", "V", "V", "V", "V", "V", "V", "V", "V", "V", "V", "V", "V", "V", "V", "V", "V", "V", "V", "V", "V", "V", "V", "V", "V", "V", "V"], "positions_angstrom": [[6.675, 4.74, 5.5], [2.47, 11.846, 5.5], [0.03, 2.428, 5.718], [3.931, 9.533, 5.718], [1.453, 0.162, 5.658], [5.353, 7.267, 5.658], [1.06, 5.326, 5.982], [4.961, 12.43, 5.982], [3.996, 0.518, 5.812], [7.897, 7.623, 5.812], [2.499, 3.129, 5.872], [6.399, 10.234, 5.872], [5.675, 2.537, 6.167], [1.47, 9.642, 6.167], [4.274, 4.926, 6.389], [0.069, 12.031, 6.389], [7.098, 0.098, 6.205], [2.894, 7.203, 6.205], [1.434, 1.582, 7.733], [5.334, 8.687, 7.733], [6.715, 6.362, 7.795], [2.51, 13.466, 7.795], [-0.016, 4.035, 7.862], [3.884, 11.14, 7.862], [3.928, 2.273, 8.046], [7.829, 9.378, 8.046], [1.133, 6.946, 8.087], [5.033, 14.051, 8.087], [2.431, 4.708, 8.165], [6.332, 11.813, 8.165], [4.202, 6.522, 8.469], [-0.003, 13.627, 8.469], [7.039, 1.767, 8.523], [2.834, 8.872, 8.523], [5.671, 4.117, 8.577], [1.466, 11.222, 8.577], [0.022, 5.58, 9.992], [3.91, 12.696, 9.983], [1.432, 3.257, 10.122], [5.321, 10.346, 10.042], [2.822, 0.925, 10.068], [6.752, 8.018, 10.057], [2.481, 6.207, 10.509], [6.376, 13.333, 10.437], [3.936, 3.793, 10.428], [7.819, 10.941, 10.376], [5.258, 1.552, 10.393], [1.068, 8.674, 10.358], [7.008, 3.386, 10.669], [2.818, 10.516, 10.642], [5.651, 5.741, 10.782], [1.426, 12.833, 10.737], [0.375, 0.943, 10.797], [4.296, 8.057, 10.791], [2.85, 2.383, 12.484], [6.762, 9.571, 12.193], [4.152, 0.076, 12.208], [0.093, 7.262, 12.242], [1.441, 4.889, 12.606], [5.284, 12.087, 12.432], [5.341, 3.091, 12.592], [1.127, 10.169, 12.551], [3.94, 5.392, 12.755], [-0.378, 12.444, 12.734], [6.587, 0.566, 12.853], [2.59, 7.836, 12.687], [1.557, 0.156, 12.905], [5.638, 7.428, 12.935], [0.234, 2.552, 12.843], [4.258, 9.774, 12.803], [7.05, 4.994, 12.993], [2.84, 12.079, 12.978], [0.73, 4.047, 14.96], [3.4, 3.875, 14.708], [2.404, 6.263, 14.701], [1.504, 8.672, 14.782], [0.642, 11.261, 14.878], [6.222, 3.917, 15.025], [5.138, 6.1, 14.921], [4.182, 8.413, 14.939], [3.206, 10.922, 15.064], [2.46, 13.498, 14.991], [1.511, 15.882, 14.899], [-0.259, 6.397, 14.85], [6.976, 8.755, 14.667], [6.119, 11.098, 14.659], [5.068, 13.383, 14.771], [4.156, 15.774, 14.727], [-0.291, 13.711, 14.831], [6.747, 15.9, 15.034], [-0.087, 2.812, 16.998], [2.604, 2.828, 16.911], [1.644, 5.192, 16.877], [0.655, 7.554, 16.872], [-0.28, 9.891, 16.851], [5.252, 2.75, 16.955], [4.323, 5.131, 16.906], [3.365, 7.486, 16.892], [2.402, 9.853, 16.958], [1.495, 12.276, 16.948], [0.549, 14.65, 16.956], [7.035, 5.193, 16.968], [6.081, 7.54, 16.918], [5.166, 9.887, 16.882], [4.227, 12.245, 16.918], [3.269, 14.642, 16.894], [6.901, 12.249, 16.852], [5.937, 14.604, 16.92], [0.765, 3.977, 18.96], [3.467, 3.977, 18.96], [2.516, 6.345, 18.96], [1.564, 8.714, 18.96], [0.613, 11.082, 18.96], [6.169, 3.977, 18.96], [5.217, 6.345, 18.96], [4.266, 8.714, 18.96], [3.315, 11.082, 18.96], [2.363, 13.45, 18.96], [1.412, 15.819, 18.96], [-0.186, 6.345, 18.96], [6.968, 8.714, 18.96], [6.016, 11.082, 18.96], [5.065, 13.45, 18.96], [4.114, 15.819, 18.96], [-0.338, 13.45, 18.96], [6.816, 15.819, 18.96], [-0.11, 2.793, 21.064], [2.592, 2.793, 21.064], [1.64, 5.161, 21.064], [0.689, 7.53, 21.064], [-0.262, 9.898, 21.064], [5.293, 2.793, 21.064], [4.342, 5.161, 21.064], [3.391, 7.53, 21.064], [2.44, 9.898, 21.064], [1.488, 12.266, 21.064], [0.537, 14.635, 21.064], [7.044, 5.161, 21.064], [6.093, 7.53, 21.064], [5.141, 9.898, 21.064], [4.19, 12.266, 21.064], [3.239, 14.635, 21.064], [6.892, 12.266, 21.064], [5.94, 14.635, 21.064]]}, "notes_on_the_results": {"warnings": ["The ceramic itself would cleave for less than the work of adhesion, at 4.70 J/m².", "By PET-MAD's energies of known phases, these two would react, by 0.37 eV an atom. This is their contact before any new phase has grown."]}, "run_times": ["search of a film's placings with PET-MAD (144 atoms): 106 s on 16 vCPUs (Intel Xeon).", "r²SCAN+rVV10 relaxation of a slab, 5 runs (72 to 144 atoms): 58 to 632 s each on 16 vCPUs (Intel Xeon)."]}